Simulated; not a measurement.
{"formula": "UAu2Al2", "space_group": "P4/nmm", "property": "Bader charges", "method": {"name": "r²SCAN, with Bader's analysis of the density", "program": "our DFT code", "known_error": "In our tests on over 100 crystals, our DFT code's and VASP's mean charges of an element differed by 0.01 e in the median, and by about 0.3 e at most, in perchlorates, where our DFT code's match a calculation with all the electrons."}, "notes": ["Sites are numbered by element in the order of the structure's list, and are given only where an element's atoms differ by 0.05 e or more.", "A Bader charge is not an oxidation state: in a salt it's usually smaller, and in an alloy it also counts how the atoms share the space.", "Our own script averages the atoms' charges, and gives any maximum of the density on a bond between two like atoms of a non-metal or metalloid to those atoms.", "Electrons between the atoms, as in an electride, count as an atom's unless the density has a maximum there.", "The values leave out spin–orbit coupling.", "The remaining notes are on the crystal's structure and ground state.", "A partly filled 5f shell has several states in r²SCAN, and a calculation can end in one that is up to 0.1 eV per atom above the lowest, with another gap and another ranking of the magnetic orders. In our tests, r²SCAN's volumes for metals with moments on uranium ran from 4% too small to 7% too large.", "DFT can miss strong correlation in the 5f bands of uranium, so the real states at the Fermi level may be quite different.", "r²SCAN can give a metal moments that are too large, or that the real one lacks, and can choose the wrong order."], "caution": "The crystal's structure or ground state is in some doubt; see the notes after the results.", "structure": {"origin_choice": 2, "cell": {"a": 4.342, "c": 10.564}, "sites": [["U", "2c", 0.25, 0.25, 0.2478], ["Au", "2a", 0.75, 0.25, 0], ["Au", "2c", 0.25, 0.25, 0.6316], ["Al", "2b", 0.75, 0.25, 0.5], ["Al", "2c", 0.25, 0.25, 0.8672]], "relaxed_in": "r²SCAN", "starting_structure": "a calculated one from the Materials Project"}, "values": {"mean_charges_e": {"U": 1.6, "Au": -2.46, "Al": 1.66}, "charges_of_unlike_sites_e": {"Au1": -1.82, "Au2": -3.09}, "mean_basin_volumes_Å3": {"U": 22.9, "Au": 30.1, "Al": 8.2}}, "ground_state": {"method": "r²SCAN", "program": "our DFT code", "energy_above_hull_meV_per_atom": 0, "magnetic_order": "antiferromagnetic"}, "notes_on_the_results": {"notes": ["The remaining notes are on the crystal's structure and ground state.", "The ground state's moments on uranium are the spins alone, without the orbital moments that spin–orbit coupling brings. The real moments on uranium, and their order, may be quite different, and in many such metals they vanish.", "In its magnetic order, a distortion strains the crystal by up to 0.5% and shifts atoms by up to 0.02 Å, which is averaged out in the structure that is given."]}, "run_times": {"this_property": ["Our DFT code, r²SCAN single point with Bader charges (20 atoms, 216 k-points, spin-polarised): 3.2 min on 16 vCPUs (AMD EPYC)."]}}